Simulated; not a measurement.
{"material": "amorphous Hf₅₃Sr₃₀Sc₁₇ oxide", "family": "amorphous high-κ oxides", "design": {"base": "Hf", "second": "Sr", "second_percent": 30, "third": "Sc", "third_percent": 17, "fourth": null, "fourth_percent": 0, "nitrogen": 0}, "nominal_atomic_percent": {"Hf": 20.27, "O": 61.76, "Sc": 6.5, "Sr": 11.47}, "method": "One cell of this glass, which learned potentials quenched from the melt and DFT then relaxed. One cell's values scatter about the glass's. Springs kept the hot anions from pairing. So fast a quench leaves more disorder than a real glass has, and the composition may really crystallise or unmix. VASP then calculated the cells in r²SCAN+rVV10 at one k-point, without spin. A cell counts as relaxed if no force is over 0.15 eV/Å. A learned potential proposes how the ions follow a strain or a field, and directions in which it slides are pinned. That can leave one cell's modulus a fifth too high. The moduli are Voigt's averages, an upper bound. Neighbours are counted within 1.32 times the cation's usual distance to its three nearest anions, and their means are over the cations. The mean bond length averages each kind of bond's median. The formation energy is from the elements' crystals and molecules, whose runs had their own cutoff and k-meshes, with no correction. The electrons' responses are plain r²SCAN's. The spectrum is of independent electrons on a finer mesh, with the empty bands raised by HSE06's shift. Tauc's line is fitted where α is 30,000 to 200,000 per cm, and no gap is given where it ends well below the cells' lowest transitions. The index is at 633 nm, from ε∞ in a finite field, with that spectrum's dispersion.", "check_against_measurements": {"summary": "Against measurements on dense films and bulk glasses of oxides and oxynitrides, this method's mean error, and its root-mean-square error in a change, were: density 1% low and 5% (45 cases); Young's modulus 18% low and 21% (29 cases); index 1% high and 3% (34 cases); dielectric constant κ 3% low and 37% (76 cases); Tauc gap 13% low and 23% (31 cases, and 1 with no value). Over amorphous materials of all sorts, they were 1% high and 2% for 50 bond lengths, and 1% high and 13% for 53 coordination numbers. No formation energy or thermal conductivity was compared.", "properties": {"density": {"bar": "met", "least_change_taken_as_resolved": "12%"}, "Young's modulus": {"bar": "missed, with an error in a change of 21% (23% among films), against a bar of 11% and 64% for predicting no change", "least_change_taken_as_resolved": "26%"}, "refractive index": {"bar": "missed, with an error in a change of 4.1% among films, against a bar of 3.5% and 19% for predicting no change", "least_change_taken_as_resolved": "7%"}, "dielectric constant κ": {"bar": "missed, with an error in a change of 37% (45% among films), against a bar of 15% and 90% for predicting no change", "least_change_taken_as_resolved": "57%"}, "Tauc gap": {"bar": "missed, with an error in a change of 23%, against a bar of 9% and 39% for predicting no change", "least_change_taken_as_resolved": "26%"}, "mean bond length": {"bar": "missed, with an error in a change of 2.7% among films, against a bar of 2% and 22% for predicting no change", "least_change_taken_as_resolved": "4%"}, "mean coordination number": {"bar": "missed, with an error in a change of 13% (15% among films), against a bar of 10% and 69% for predicting no change", "least_change_taken_as_resolved": "17%"}}}, "atoms_in_the_cell": {"Hf": 20, "O": 60, "Sc": 6, "Sr": 11}, "density_g_per_cm3": 7.0, "youngs_modulus_gpa": 113.74, "mean_coordination": 6.243, "mean_bond_length_angstrom": 2.255, "formation_energy_ev_per_atom": -3.641, "static_dielectric_constant": 16.804, "refractive_index": 1.974, "tauc_gap_ev": 5.437, "bulk_modulus_gpa": 94.07, "shear_modulus_gpa": 43.797, "electronic_dielectric_constant": 3.786, "hse06_gap_between_levels_at_gamma_ev": 5.173, "failures": [], "structure_from_the_learned_potential": {"cubic_cell_side_angstrom": 11.1, "positions_angstrom": {"Hf": [[6.382, 9.784, 10.51], [11.007, 7.83, 8.234], [3.733, 3.881, 4.855], [5.256, 7.108, 8.982], [9.75, 4.302, 1.486], [2.922, 6.143, 6.958], [0.875, 7.657, 0.942], [3.221, 2.433, 7.874], [2.262, 0.981, 5.21], [0.384, 2.181, 9.678], [1.645, 5.319, 2.918], [3.769, 10.345, 2.092], [9.026, 2.908, 7.699], [7.643, 9.501, 6.827], [7.178, 4.769, 3.29], [9.406, 10.021, 2.129], [4.243, 9.947, 7.395], [6.453, 9.664, 3.061], [6.502, 4.129, 10.063], [4.414, 5.144, 1.23]], "O": [[9.973, 1.252, 8.617], [1.088, 7.753, 9.959], [10.8, 3.73, 8.429], [7.333, 5.728, 5.007], [0.835, 7.131, 2.976], [4.005, 2.047, 5.949], [8.622, 4.81, 7.109], [2.888, 10.343, 6.06], [5.321, 5.834, 10.682], [7.992, 10.446, 0.517], [5.704, 5.87, 2.496], [5.212, 3.356, 0.509], [0.236, 9.777, 8.129], [7.695, 2.605, 9.345], [5.026, 2.841, 8.876], [2.502, 0.16, 3.399], [4.611, 9.07, 9.299], [7.956, 8.521, 2.412], [3.765, 0.476, 8.563], [10.192, 0.75, 2.43], [5.79, 3.6, 4.429], [10.396, 8.861, 0.801], [2.433, 5.629, 4.781], [9.007, 10.808, 6.212], [0.541, 0.505, 10.67], [8.279, 3.223, 2.612], [7.483, 10.43, 8.739], [2.38, 2.772, 9.76], [10.919, 3.164, 0.195], [7.025, 9.007, 4.948], [6.468, 5.359, 8.427], [4.53, 9.041, 3.552], [5.9, 10.806, 6.785], [9.842, 2.193, 5.975], [2.502, 5.916, 1.074], [6.906, 7.893, 10.002], [2.545, 4.103, 6.994], [1.966, 2.841, 4.509], [0.932, 6.565, 7.114], [6.524, 7.774, 7.409], [7.096, 2.495, 6.85], [4.688, 5.243, 6.153], [5.417, 9.429, 1.114], [5.839, 0.699, 10.404], [10.238, 9.478, 3.812], [9.221, 8.045, 6.972], [5.416, 0.375, 2.761], [9.628, 6.911, 9.306], [8.033, 4.588, 0.149], [3.224, 0.608, 0.668], [0.137, 4.075, 2.906], [1.466, 1.531, 7.302], [2.271, 9.078, 1.368], [10.837, 5.911, 0.742], [3.436, 4.173, 2.795], [7.913, 0.025, 3.409], [8.795, 5.775, 2.617], [0.432, 0.22, 5.149], [3.876, 7.934, 6.873], [3.432, 6.125, 8.842]], "Sc": [[8.177, 6.576, 8.016], [4.199, 1.81, 10.61], [6.417, 1.227, 8.465], [9.67, 0.618, 4.435], [6.593, 4.44, 6.421], [10.844, 0.323, 7.035]], "Sr": [[8.478, 7.059, 0.498], [9.093, 7.462, 4.359], [9.695, 10.385, 9.947], [1.502, 9.085, 4.255], [1.211, 5.218, 9.906], [7.182, 1.509, 1.36], [2.24, 10.042, 10.103], [1.163, 1.683, 1.863], [5.339, 7.277, 4.963], [0.338, 4.052, 5.95], [6.224, 1.281, 4.922]]}}, "structure_relaxed_by_dft": {"cubic_cell_side_angstrom": 11.099, "positions_angstrom": {"Hf": [[6.369, 9.769, 10.492], [11.004, 7.831, 8.227], [3.739, 3.875, 4.865], [5.24, 7.1, 8.963], [9.748, 4.296, 1.484], [2.917, 6.137, 6.946], [0.873, 7.648, 0.946], [3.218, 2.437, 7.88], [2.265, 0.983, 5.22], [0.385, 2.165, 9.661], [1.657, 5.315, 2.922], [3.77, 10.334, 2.09], [9.017, 2.905, 7.716], [7.641, 9.504, 6.815], [7.18, 4.769, 3.291], [9.41, 10.02, 2.143], [4.247, 9.947, 7.393], [6.457, 9.665, 3.041], [6.478, 4.134, 10.059], [4.41, 5.154, 1.224]], "O": [[9.954, 1.245, 8.618], [1.086, 7.753, 9.954], [10.807, 3.722, 8.418], [7.337, 5.738, 5.01], [0.828, 7.123, 2.978], [4.011, 2.045, 5.955], [8.626, 4.814, 7.124], [2.879, 10.333, 6.072], [5.308, 5.842, 10.671], [7.98, 10.418, 0.522], [5.713, 5.876, 2.486], [5.204, 3.363, 0.513], [0.24, 9.781, 8.13], [7.681, 2.606, 9.357], [5.024, 2.846, 8.883], [2.521, 0.154, 3.413], [4.612, 9.075, 9.299], [7.975, 8.513, 2.429], [3.781, 0.483, 8.56], [10.201, 0.757, 2.431], [5.794, 3.602, 4.437], [10.398, 8.861, 0.806], [2.448, 5.64, 4.783], [9.006, 10.81, 6.195], [0.54, 0.497, 10.674], [8.28, 3.215, 2.621], [7.479, 10.424, 8.738], [2.385, 2.773, 9.767], [10.908, 3.164, 0.179], [7.026, 9.019, 4.941], [6.459, 5.369, 8.42], [4.528, 9.056, 3.567], [5.903, 10.814, 6.779], [9.834, 2.199, 5.979], [2.496, 5.925, 1.077], [6.907, 7.873, 9.979], [2.546, 4.095, 6.968], [1.969, 2.843, 4.507], [0.922, 6.564, 7.095], [6.524, 7.788, 7.395], [7.093, 2.493, 6.857], [4.689, 5.24, 6.162], [5.412, 9.408, 1.111], [5.829, 0.686, 10.4], [10.255, 9.481, 3.822], [9.224, 8.055, 6.982], [5.428, 0.379, 2.73], [9.629, 6.933, 9.32], [8.016, 4.58, 0.155], [3.213, 0.599, 0.667], [0.144, 4.068, 2.896], [1.466, 1.52, 7.325], [2.272, 9.068, 1.375], [10.816, 5.91, 0.736], [3.452, 4.183, 2.8], [7.921, 0.027, 3.395], [8.799, 5.771, 2.627], [0.432, 0.239, 5.145], [3.891, 7.921, 6.9], [3.419, 6.1, 8.837]], "Sc": [[8.171, 6.595, 8.036], [4.191, 1.805, 10.616], [6.408, 1.223, 8.455], [9.67, 0.651, 4.431], [6.6, 4.447, 6.423], [10.833, 0.32, 7.032]], "Sr": [[8.466, 7.059, 0.512], [9.118, 7.456, 4.366], [9.691, 10.367, 9.953], [1.522, 9.076, 4.267], [1.186, 5.215, 9.894], [7.193, 1.512, 1.331], [2.235, 10.032, 10.096], [1.176, 1.692, 1.866], [5.349, 7.286, 4.963], [0.319, 4.068, 5.945], [6.235, 1.276, 4.905]]}}, "run_times": ["melt and quench on the learned potential PET-MAD-S 1.6 (with VASP's single points, to correct its pressure), 6 runs (97 to 102 atoms): 6,311 to 14,009 s each on 4 vCPUs (AMD EPYC).", "r²SCAN+rVV10 relaxation in VASP, 6 runs (97 to 102 atoms): 407 to 1,827 s each on 16 vCPUs (AMD EPYC).", "r²SCAN response to a field in VASP, 4 runs (97 to 102 atoms): 1,240 to 2,580 s each on 16 vCPUs (AMD EPYC, Intel Xeon).", "r²SCAN+rVV10 force constants in VASP, 4 runs (97 to 102 atoms): 781 to 2,306 s each on 16 vCPUs (AMD EPYC, Intel Xeon).", "r²SCAN+rVV10 elastic constants in VASP, 6 runs (97 to 102 atoms): 1,063 to 1,989 s each on 16 vCPUs (AMD EPYC, Intel Xeon).", "HSE06 levels in VASP, 4 runs (97 to 102 atoms): 262 to 451 s each on 16 vCPUs (AMD EPYC, Intel Xeon).", "r²SCAN optical spectrum in VASP, 4 runs (97 to 102 atoms): 1,198 to 1,616 s each on 16 vCPUs (AMD EPYC)."]}